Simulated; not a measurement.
{"film": "amorphous In–Ga–Sn–Zn oxide (In:Ga:Sn:Zn = 2:1:1:2)", "defect": "one H in an oxygen vacancy", "series": "Single H atoms in oxygen vacancies in amorphous In–Ga–Sn–Zn oxide (In:Ga:Sn:Zn = 2:1:1:2), from site to site", "method": "Plane-wave PAW DFT in our DFT code, at the one k-point (¼, ¼, ¼) and at the film's own fixed lattice. r²SCAN found the structures, with the middle of a smooth cutoff at 330 eV in the searches and then at 540 eV. HSE06, DD-PBE0 and HISS are single points at those structures, at 510 eV. DD-PBE0 has 1/ε∞ = 0.259 of exact exchange, by the film's calculated ε∞, and HISS is a double range-separated hybrid. An even number of electrons was relaxed without spin, and then tested for a lower magnetic state in r²SCAN, but in the hybrids only at saddles with a narrow gap. \"HSE06, relaxed\" is no single point, but has each structure converged again in HSE06. At each charge DFT relaxed starting structures about the site, and for a full shell that stayed there a learned potential proposed more. The lowest form at the site was taken, which needn't be the lowest in the cell. Where hops were searched, it then settled, step by step, into any lower minimum that it reaches with its electrons kept, either over less than 0.2 eV or, if that minimum is no hop away, by a way no higher than its lowest hop. Values are for the settled form unless they say otherwise. Only forms with the H on metal were searched, and a hydroxyl beside trapped electrons may lie lower, as one did by 1.1 eV in r²SCAN in a cell of amorphous SnO₂. Further electrons count as the defect's if a metal within 4.2 Å of the H has a good share of them, so their trap may be a new bond beside it. Some starts at −1 moved metals, an O or the H by 1 to 3 Å to make room for one, and how fast such a form arises is unknown. The learned potential followed up only the first round of those starts, and only where that gave a new or lower form. A formation energy has the Fermi level at the conduction edge, counts O from ½O₂ and H from ½H₂ at rest, and has Kumagai and Oba's correction for a charge's images. A level (q/q′) is the Fermi level at which those charges tie. Levels are counted from the same method's conduction edge in the perfect cell, with its atoms at rest, so a negative one is in the gap and a positive one in the band. That edge is at Γ, from a 2×2×2 mesh. Electrons that spread over more than a quarter of the atoms are the band's, and give no value. Atoms' shares and charges, lengths and harmonic wavenumbers are r²SCAN's. A free energy adds the ideal gas and three modes for each atom that comes or goes, and no other change in the film's vibrations or edges. To see whether the glass itself had relaxed, each full shell's form was undone, with any missing O put back in the best of up to 25 holes. A form one hop away wasn't, and may include such a gain. It's the end of one of the lowest few hops, and others may end lower. A metal counts as bonded to O and to H within 2.65 and 2.45 Å for In, 2.35 and 2.2 Å for Ga, 2.6 and 2.35 Å for Sn and 2.5 and 2.25 Å for Zn. A bond to O is broken or made if it passes that by 0.15 Å on both sides. Coordinates are in Å from the O, the vacant site, the H or the middle of two H.", "film's_making": "The film is modelled by 6 cubic and periodic cells of 145 atoms, with no surface and no hydrogen of their own. They're fully oxidised (In at +3, Ga at +3, Sn at +4, Zn at +2), so no cation dopes them, and they have no carriers. A learned potential cooled each from a melt, at 30 K/ps from 1,900 to 700 K, at no pressure. Its cations began mixed at random, and cells so small can't show whether they would separate. 1 more of this film's cells was dropped for beginning to crystallise. r²SCAN relaxed the cells to zero pressure, though a cube keeps a shear stress, mostly of 1 to 2 GPa, and aged them: it put a vacancy (neutral, and +2) or a proton at each O, or a hydride beside each metal atom, relaxed, undid that and relaxed again, and kept forms that were over 0.04 eV lower with no O–O or metal–metal bond. A wider search can still find lower ones. A sputtered or ALD film isn't made so, and its structure may differ.", "known_errors": "A random sample of defects was repeated, across some tens of amorphous oxides of In or Sn with various other cations. At the same structures, 34 r²SCAN levels differed in VASP by 0.03 eV, and 70 formation energies by 0.05 (root mean squares; 2 and 4% of the gap). From each method's conduction edge, 136 levels lay on average 0.53 eV higher in r²SCAN than in the RPA with G₀W₀'s edge, and 0.38 higher in HSE06 (20 and 14% of G₀W₀'s gap). DD-PBE0's and HISS's differed from the RPA's by 2 and 4% of it (root mean squares), though their gaps are 19 and 23% wider. None of those was a one-electron level, or that of a hydroxyl's own search. The following tests are of the same methods in amorphous In–Ga–Zn oxides, and not in this film. At 34 sites r²SCAN's search was repeated with twice the effort and another seed. Of their 60 forms, 49 kept their energy within 0.05 eV. Seven came out lower, by up to 0.4 eV (about 30% of r²SCAN's gap), and four higher, by up to 0.75. Forms in five compositions were relaxed again in cells eight times as large, in r²SCAN at the lower cutoff and with no new search. Some bare vacancies then gave their electrons to the band, and fell by 0.4 to 1.5 eV (30% of r²SCAN's gap or more), so the small cell can hold forms that a film wouldn't. They were all three neutral ones whose filled level lay within 0.3 eV of the conduction edge, three of 13 from there to 0.7, and seven of nine at +1 within 0.6, but none of 13 deeper forms. With electrons kept at the defect, 39 levels moved by 0.05 eV (root mean square; 4% of that gap), and 81 formation energies by 0.06, but 20 others, in which more than five atoms move over 0.5 Å, by 0.18 (15%). Those tests were made before starts that rearrange the film were added at −1. With about twice the starts, that form's energy then stayed within 0.05 eV at 11 of 16 sites, fell at two, by up to 0.7 eV (about half of r²SCAN's gap), and rose at three, by up to 0.5. In cells eight times as large, 20 forms with two electrons trapped beside one H were relaxed again too. Five of the nine whose filled level lay over r²SCAN's conduction edge or within 0.3 eV of it gave them to the band, but none of 11 deeper ones. With their electrons kept, their levels moved by 0.05 eV (root mean square; 3% of r²SCAN's gap).", "lab_check": "Nothing that this method gives for defects in this film has been checked against measurements. Against six measured amorphous oxides with Sn or Mg, HSE06's gaps were on average 31% too narrow, and HISS's and DD-PBE0's 12 and 15% off (root mean squares). What follows is of the same method in oxides of In, Ga and Zn alone. We found no measured thermodynamic level or formation energy of this defect in an amorphous film, so those and their trends with composition are unchecked. In crystalline ZnO, r²SCAN makes H on an O site a shallow donor, as is observed. Five of hydrogen's harmonic wavenumbers in crystalline ZnO and In₂O₃ were 5.3% from measured ones in r²SCAN (root mean square, with the stretches' anharmonicity taken out), which just misses our bar of 5%. This defect's two were 8% low and 5% high. HSE06's gap of amorphous InGaZnO₄ is 21% under measured ones, and DD-PBE0's and HISS's are 8 to 9% over.", "cell": {"atoms": "In20 Ga10 Sn10 Zn20 O85", "side_Å": 12.12, "film's_density_g/cm³": 6.36}, "site": "cell 5, site 68 (InGaSn), an O that was chosen at random, apart from its cell's others", "that_O_in_the_perfect_film": {"its_metals_(and_how_many_O_each_has)": "Ga at 1.81 Å (4 O), Sn at 1.98 Å (6 O), In at 2.15 Å (6 O)", "Bader_charge_e": -1.32, "electron's_potential_energy_over_the_mean_at_O_eV": 0.03, "atoms_within_3.5_Å_xyz": "O 0.00 0.00 0.00; Ga -0.52 1.72 -0.24; Sn -0.61 -1.72 -0.77; In 0.13 -0.02 2.15; O -0.24 2.13 1.53; O 2.09 1.64 -0.15; O 1.38 -1.79 -1.42; O -0.73 -2.19 1.34; In 2.63 -0.56 -0.02; O -1.26 -0.46 -2.55; O 1.90 -1.14 1.85; O -2.43 1.58 -0.39; O -0.27 2.52 -1.85; O -2.66 -1.64 -0.49; O -1.90 0.01 2.61"}, "cell's_gap_eV": {"r²SCAN": 1.31, "HSE06": 2.38, "DD-PBE0": 3.16, "HISS": 3.33, "HSE06, relaxed": 2.43}, "calculated_static_permittivity_in_the_correction": 14.9, "charges": [{"charge": "+1", "starting_structures": "28", "hydrogen_is": "H on metal", "hydrogen": [{"nearest_O_Å": 2.511, "its_metals": "Ga at 1.62 Å (3 O), Sn at 1.90 Å (5 O)", "Bader_charge_e": -0.49}], "from_the_chosen_site_Å": 0.3, "film's_change": {"furthest_move": "Zn by 0.72 Å", "move_over_0.5_Å": "1 Zn", "bonds_broken": "1 Sn–O and 1 Zn–O", "bonds_made": "1 Zn–O"}, "atoms_within_3.5_Å_xyz": "H 0.00 0.00 0.00; Ga -0.17 1.61 -0.05; Sn -0.40 -1.70 -0.74; In 0.37 -0.09 2.45; O -0.42 -2.01 1.44; O 1.59 -1.62 -1.18; O 0.08 1.91 1.73; O -1.02 -0.42 -2.38; O -2.14 1.57 -0.15; O 2.20 1.50 0.00; O -0.01 2.48 -1.63; O -2.42 -1.68 -0.34; In 3.01 -0.60 0.20; O 2.13 -1.13 2.01; O -1.67 -0.04 2.86", "H's_wavenumbers_cm⁻¹": [1912, 878, 676], "formation_energy_eV": {"r²SCAN": 2.73, "HSE06": 2.71, "DD-PBE0": 3.07, "HISS": 3.39, "HSE06, relaxed": 2.76}, "of_which_the_images'_correction_in_r²SCAN_eV": 0.1, "a_lower_form_one_hop_away": {"hop": "from H on metal to a hydroxyl", "barrier_in_r²SCAN_eV": 1.07, "formation_energy_eV": {"r²SCAN": 2.62, "HSE06": 2.42, "DD-PBE0": 2.77, "HISS": 3.1, "HSE06, relaxed": 2.46}}, "to_add_for_a_free_energy_eV": {"note": "Those two gases can't be in equilibrium together. In H₂, water sets a far lower potential for O, which wasn't calculated."}}, {"charge": "0", "starting_structures": "10, of which 8 gave electrons to the conduction band", "hydrogen_is": "H on metal", "hydrogen": [{"nearest_O_Å": 2.505, "its_metals": "Ga at 1.66 Å (4 O), Sn at 2.01 Å (5 O)", "Bader_charge_e": -0.45}], "trapped_electrons": {"of_the_highest_filled_level": "In with 4 O has 23% (and gains 0.43 e), Ga with 4 O has 6% (and gains 0.28 e)", "closest_of_those_metals": "In–Ga at 3.12 Å, against 3.02 in the perfect film"}, "from_the_chosen_site_Å": 0.46, "film's_change": {"furthest_move": "O by 2.21 Å", "move_over_0.5_Å": "6 O, 2 Zn, 1 Ga and 2 In", "bonds_broken": "4 In–O, 4 Ga–O, 1 Sn–O and 6 Zn–O", "bonds_made": "2 In–O, 3 Ga–O and 4 Zn–O"}, "trapped_electrons'_Kohn–Sham_level_eV": {"r²SCAN": 0.07, "HSE06": -0.37, "DD-PBE0": -1.08, "HISS": -0.9, "HSE06, relaxed": -0.43}, "formation_energy_eV": {"r²SCAN": 4.73, "HSE06": 4.58, "DD-PBE0": 4.62, "HISS": 5.01, "HSE06, relaxed": 4.58}}, {"charge": "−1", "starting_structures": "121, of which 78 gave electrons to the conduction band, 1 went to another place or bonding and 6 trapped their charge elsewhere in the film", "hydrogen_is": "H on metal", "hydrogen": [{"nearest_O_Å": 2.408, "its_metals": "Ga at 1.64 Å (2 O), Sn at 1.80 Å (5 O)", "Bader_charge_e": -0.48}], "trapped_electrons": {"of_the_highest_filled_level": "Ga with 2 O has 17% (and gains 0.75 e), In with 4 O has 15% (and gains 0.54 e)", "closest_of_those_metals": "Ga–In at 2.69 Å, against 3.02 in the perfect film"}, "from_the_chosen_site_Å": 0.66, "film's_change": {"furthest_move": "O by 2.27 Å", "move_over_0.5_Å": "6 O, 1 Zn and 1 Ga", "bonds_broken": "3 In–O, 2 Ga–O, 1 Sn–O and 5 Zn–O", "bonds_made": "2 In–O, 2 Ga–O and 3 Zn–O"}, "atoms_within_3.5_Å_xyz": "H 0.00 0.00 0.00; Ga -0.09 1.54 0.54; Sn -0.38 -1.70 -0.47; O -1.01 -0.48 -2.13; O 1.67 -1.67 -0.81; O -0.40 -1.91 1.72; O -2.03 1.63 0.15; O 0.19 2.46 -1.04; O 2.30 1.47 0.49; In 0.39 0.16 2.80; O -2.40 -1.71 0.00; In 0.11 1.29 -2.79; In 3.08 -0.63 0.61; O 2.18 -1.03 2.44; In -2.90 0.91 -1.73", "H's_wavenumbers_cm⁻¹": [2041, 758, 645], "trapped_electrons'_Kohn–Sham_level_eV": {"r²SCAN": -0.57, "HSE06": -1.21, "DD-PBE0": -1.95, "HISS": -1.84, "HSE06, relaxed": -1.25}, "formation_energy_eV": {"r²SCAN": 4.73, "HSE06": 4.33, "DD-PBE0": 4.01, "HISS": 4.31, "HSE06, relaxed": 4.28}, "of_which_the_images'_correction_in_r²SCAN_eV": 0.05, "to_add_for_a_free_energy_eV": {"note": "Those two gases can't be in equilibrium together. In H₂, water sets a far lower potential for O, which wasn't calculated."}}], "level_(+1/−1)_from_the_conduction_edge_eV": {"r²SCAN": 1.0, "HSE06": 0.81, "DD-PBE0": 0.47, "HISS": 0.46, "HSE06, relaxed": 0.76}, "that_level_with_the_lower_forms_one_hop_away_eV": {"r²SCAN": 1.06, "HSE06": 0.96, "DD-PBE0": 0.62, "HISS": 0.6, "HSE06, relaxed": 0.91}, "stable_charge_at_the_conduction_edge,_before_any_hop": {"r²SCAN": "+1", "HSE06": "+1", "DD-PBE0": "+1", "HISS": "+1", "HSE06, relaxed": "+1"}, "those_methods_agree_on_it": true, "formation_energy_of_this_site's_vacancy_with_no_H,_before_any_settling_elsewhere,_by_charge_eV": {"+2": {"r²SCAN": 2.59, "HSE06": 2.61, "DD-PBE0": 3.31, "HISS": 3.58, "HSE06, relaxed": 2.69}, "0": {"r²SCAN": 3.18, "HSE06": 2.94, "DD-PBE0": 2.98, "HISS": 3.41, "HSE06, relaxed": 2.95}}, "energy_of_filling_it_from_H₂,_for_each_H,_with_electrons_at_the_conduction_edge_eV": {"from charge 0 to +1": {"r²SCAN": -0.46, "HSE06": -0.23, "DD-PBE0": 0.1, "HISS": -0.02, "HSE06, relaxed": -0.18}, "from charge +2 to +1": {"r²SCAN": 0.14, "HSE06": 0.11, "DD-PBE0": -0.23, "HISS": -0.19, "HSE06, relaxed": 0.07}}, "notes": ["At charge 0, in r²SCAN, HSE06 and relaxed HSE06, the highest filled level lies over the conduction edge or within 0.6 eV of it, so in a larger cell the band may take its electrons.", "At charge −1, the film doesn't go back once the defect is undone, but in r²SCAN stays 0.58 eV over where it began."], "note_on_the_runs": "A run of rough relaxations has up to four, with the time of all and the steps of the longest.", "run_times": ["rough r²SCAN relaxations of a search, in our DFT code, 75 runs (145 atoms): 60 to 2,765 s each on 4 vCPUs (AMD EPYC, AMD EPYC 9755, Intel Xeon).", "relaxations with a learned potential, and not DFT, 2 runs (145 atoms): 5 to 6 s each on one shared H100.", "r²SCAN relaxation and single point, in our DFT code, 7 runs (145 atoms): 148 to 567 s each on 8 vCPUs (AMD EPYC 9755, Intel Xeon).", "single points in HSE06, DD-PBE0, HISS, with the search for lower states, in our DFT code, 5 runs (145 atoms): 37 to 83 s each on one H100.", "HSE06 relaxation and single point, in our DFT code, 5 runs (145 atoms): 22 to 40 s each on one H100.", "r²SCAN force constants by finite differences, in our DFT code, 3 runs (145 atoms): 209 to 345 s each on 8 vCPUs (AMD EPYC 9755, Intel Xeon).", "the molecule O₂ in each method, in our DFT code (2 atoms): 82 s on one H200.", "the molecule H₂ in each method, in our DFT code (2 atoms): 61 s on one H200.", "single points in r²SCAN, HSE06, DD-PBE0, HISS, with the search for lower states, in our DFT code (145 atoms): 97 s on one H100.", "single points in HSE06, with the search for lower states, in our DFT code (145 atoms): 36 s on one H100."]}